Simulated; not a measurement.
{"series": "Loss of NEt2 from Se(NEt2)Z as a radical, in the gas", "what_changes": "the ligand Z, which stays", "about": "These values are gathered from the members' own records, and the series may have further members that aren't given here. A pair of members is compared in the methods that have both. The methods disagree on it if two put it in opposite orders, each by more than any stated margin, and it's otherwise too close to tell if one is within that margin. Signs are counted likewise. A percentage is null where the mean size is within the margin. Agreement between methods doesn't show that they're right.", "quantities": [{"quantity": "the reaction's enthalpy at 298 K, in kJ/mol", "methods_and_checks": ["Single points, in Gaussian bases, on PBE0-D3(BJ) structures, with shared vibrational and spin–orbit terms. CCSD(T) is in a triple-zeta basis, with MP2's correction to quadruple zeta. A member may never have been made. The check that follows covers only the members that are marked as within it. On 36 measured main-group bond enthalpies (nearly all to H, halogens or alkyls, and none of them to Ga or In), ωB97M-V is off by a mean of 10 kJ/mol (3.1%), and passes the marks that were set beforehand."], "members": [{"member": "SeH(NEt2) (Z = H)", "ωB97M-V": 193.0, "PBE0-D3(BJ)": 191.8, "r²SCAN-D4": 178.0, "ωB97M(2)": 207.2, "CCSD(T)": 202.7}, {"member": "SeMe(NEt2) (Z = Me)", "ωB97M-V": 191.9, "PBE0-D3(BJ)": 189.2, "r²SCAN-D4": 175.3, "ωB97M(2)": 206.5, "CCSD(T)": 203.0}, {"member": "SeCl(NEt2) (Z = Cl)", "ωB97M-V": 221.9, "PBE0-D3(BJ)": 222.3, "r²SCAN-D4": 213.2, "ωB97M(2)": 237.5, "CCSD(T)": 232.8}, {"member": "Se(NEt2)2 (Z = NEt2, diethylamido)", "ωB97M-V": 169.8, "PBE0-D3(BJ)": 159.8, "r²SCAN-D4": 144.5, "ωB97M(2)": 179.9, "CCSD(T)": 179.7}], "agreement": {"margin": 4.0, "all methods": {"on_each_member's_sign": {"agree": 4, "disagree": 0}, "on_each_pair's_order": {"agree": 5, "disagree": 0, "too_close_to_tell": 1}}, "PBE0-D3(BJ) against ωB97M-V": {"on_each_member's_sign": {"agree": 4, "disagree": 0}, "on_each_pair's_order": {"agree": 5, "disagree": 0, "too_close_to_tell": 1}, "mean_difference": -3.38, "mean_absolute_difference_as_percent_of_the_mean_size": 1.8, "mean_absolute_difference_in_changes_between_members_as_percent_of_their_mean_size": 20.8}, "r²SCAN-D4 against ωB97M-V": {"on_each_member's_sign": {"agree": 4, "disagree": 0}, "on_each_pair's_order": {"agree": 5, "disagree": 0, "too_close_to_tell": 1}, "mean_difference": -16.4, "mean_absolute_difference_as_percent_of_the_mean_size": 8.4, "mean_absolute_difference_in_changes_between_members_as_percent_of_their_mean_size": 32.7}, "ωB97M(2) against ωB97M-V": {"on_each_member's_sign": {"agree": 4, "disagree": 0}, "on_each_pair's_order": {"agree": 5, "disagree": 0, "too_close_to_tell": 1}, "mean_difference": 13.6, "mean_absolute_difference_as_percent_of_the_mean_size": 7.0, "mean_absolute_difference_in_changes_between_members_as_percent_of_their_mean_size": 10.7}, "CCSD(T) against ωB97M-V": {"on_each_member's_sign": {"agree": 4, "disagree": 0}, "on_each_pair's_order": {"agree": 5, "disagree": 0, "too_close_to_tell": 1}, "mean_difference": 10.4, "mean_absolute_difference_as_percent_of_the_mean_size": 5.4, "mean_absolute_difference_in_changes_between_members_as_percent_of_their_mean_size": 3.3}}}, {"quantity": "the length of the bond that breaks, in Å", "methods_and_checks": ["Relaxed in PBE0-D3(BJ), in the DFT code. On 33 measured gas-phase bond lengths, PBE0-D3(BJ) is off by a mean of 0.009 Å (0.5%), and passes the marks that were set beforehand."], "members": [{"member": "SeH(NEt2) (Z = H)", "PBE0-D3(BJ)": 1.846}, {"member": "SeMe(NEt2) (Z = Me)", "PBE0-D3(BJ)": 1.847}, {"member": "SeCl(NEt2) (Z = Cl)", "PBE0-D3(BJ)": 1.781}, {"member": "Se(NEt2)2 (Z = NEt2, diethylamido)", "PBE0-D3(BJ)": 1.853}]}]}